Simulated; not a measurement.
{"formula": "FeTa2Se4", "space_group": "C2/m", "property": "magnetic ordering temperature, exchange couplings and magnons", "method": {"name": "r²SCAN linear response, with a classical Monte Carlo", "program": "The DFT code and UppASD 6.0.2"}, "notes": ["The spins are turned slightly, with all the electrons free to relax, and the energy is mapped on E = −Σ J e·e over pairs of unit vectors, so a positive J favours parallel spins.", "The model leaves out anisotropy, which can hold a collinear order against a small gain.", "The Curie–Weiss temperature is much rougher than an ordering temperature, and can have the wrong sign where couplings compete.", "A coupling's neighbours are the number of such pairs that an atom of its first site has, on average.", "The values leave out spin–orbit coupling.", "The remaining notes are on the crystal's structure and ground state.", "Without a U, r²SCAN can turn an insulating sulfide or selenide with moments into a metal, as r²SCAN did GaV₄S₈ in our tests, though most such metals had no gap in HSE06 either.", "r²SCAN can give a metal moments that are too large, or that the real one lacks, and can choose the wrong order.", "r²SCAN puts the magnetic metals Cr, Fe and Co too low in energy beside many of their compounds, so this crystal's energy above the hull may be too high."], "caution": "Some of these results are doubtful; see the notes after them.", "values": {"neel_temperature_K": null, "mean_field_temperature_K": null, "curie_weiss_temperature_K": -152, "model_keeps_the_order": false, "magnon_bandwidth_meV": null, "mean_spins_with_what_they_induce_μB": {"Fe": 3.81}, "chief_couplings": [{"pair": "Fe–Fe", "distance_Å": 3.47, "neighbours": 2, "spins": "opposed", "J_meV": -5.78}, {"pair": "Fe–Fe", "distance_Å": 6.31, "neighbours": 2, "spins": "opposed", "J_meV": -3.19}, {"pair": "Fe–Fe", "distance_Å": 6.94, "neighbours": 2, "spins": "parallel", "J_meV": -1.75}, {"pair": "Fe–Fe", "distance_Å": 7.19, "neighbours": 4, "spins": "half opposed", "J_meV": -1.04}, {"pair": "Fe–Fe", "distance_Å": 7.19, "neighbours": 4, "spins": "parallel", "J_meV": 0.04}, {"pair": "Fe–Fe", "distance_Å": 7.29, "neighbours": 2, "spins": "parallel", "J_meV": -0.83}, {"pair": "Fe–Fe", "distance_Å": 7.29, "neighbours": 2, "spins": "opposed", "J_meV": 0.06}, {"pair": "Fe–Fe", "distance_Å": 8.7, "neighbours": 4, "spins": "half opposed", "J_meV": -3.46}, {"pair": "Fe–Fe", "distance_Å": 10.4, "neighbours": 2, "spins": "opposed", "J_meV": 1.17}]}, "structure": {"cell": {"a": 13.949, "b": 3.468, "c": 6.311, "beta": 115.84}, "sites": [["Fe", "2a", 0, 0, 0], ["Ta", "4i", 0.2541, 0, 0.3159], ["Se", "4i", 0.1024, 0, 0.4443], ["Se", "4i", 0.3607, 0, 0.0242]], "relaxed_in": "r²SCAN", "starting_structure": "a guess, made by putting other elements into a known structure and scaling its cell"}, "ground_state": {"method": "r²SCAN", "program": "dft", "energy_above_hull_meV_per_atom": 81, "magnetic_order": "antiferromagnetic"}, "notes_on_the_results": {"notes": ["In this calculation it is a metal.", "All of one atom's couplings add up to: Fe +15.7 meV. In such a sum each counts as positive where it favours this order. The model fades them out between 12 and 24 Å, and each sum is of the faded ones, though the chief couplings are given whole. In the model, parallel spins lie 27 meV per spin above this order, with the structure held.", "Cooled in UppASD, the model ends in a spiral or canted state, 4.5 meV per spin below this order. That gain is 36.7% of the cooled state's energy. In that state the Fe–Fe pairs at 8.70 Å that are parallel in this order have a mean cosine of −0.96, and the Fe–Fe pairs at 10.40 Å that are opposed in this order have a mean cosine of +0.84.", "In a classical Monte Carlo (UppASD) the cooled state orders at 60 K, against 94 K in mean field. Since that state isn't the collinear order that was calculated, neither of its temperatures is given as a value. Couplings from small turns may not hold so far from the calculated order, so they suggest only that turning some spins would lower it.", "The response is on a k-mesh of 343 points, with a smearing of 0.1 eV.", "A metal's distant couplings converge slowly. In our test on 142 metals of up to 16 atoms, by the force theorem, a k-mesh 1.5 times as fine, with the couplings faded out by 36 Å, changed the mean-field temperature by a median 1%. It changed those stiffnesses and magnon speeds that we would give as values by a median 3%, and one in ten by over 14%, and it reversed the order's stability against small turns in 9 of the metals."]}, "run_times": {"this_property": ["r²SCAN single point (14 atoms, 4×4×4 k-mesh, spin-polarised, light settings): 23 s on 16 vCPUs (Intel Xeon).", "r²SCAN single point with exchange couplings (14 atoms, 7×7×7 k-mesh, spin-polarised): 13 min on 16 vCPUs (Intel Xeon).", "UppASD, classical Heisenberg Monte Carlo temperature scan with the model's ground state (2 spins and 416 couplings per cell, supercells of some thousands of spins): 9.4 min on 2 vCPUs (AMD EPYC).", "Together these used 4.0 vCPU-hours."]}}